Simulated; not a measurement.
{"series": "elimination from an adsorbed fragment, as the crystal changes (reaction: SnH₃* → SnH* + H₂(g); face: (001)-2×1; cover of the other sites: H; site: the two atoms of one dimer)", "what_changes": "the crystal", "about": "These values are gathered from the members' own records, and the series may have further members that aren't given here. A pair of members is compared in the methods that have both. The methods disagree on it if two put it in opposite orders, each by more than any stated margin, and it's otherwise too close to tell if one is within that margin. Signs are counted likewise. A percentage is null where the mean size is within the margin. Agreement between methods doesn't show that they're right.", "quantities": [{"quantity": "the barrier from the lowest earlier minimum on the surface to the saddle, in eV", "methods_and_checks": [{"for": ["Ge, at the two atoms of one dimer (Ge–SnH₃ and Ge–H)"], "about": "Plane-wave PAW DFT on slabs in the DFT code, with no zero-point terms. A learned potential proposed the structures, r²SCAN+rVV10 converged them, and any other method is a single point on those. This sort of step hasn't been checked against measurements. Where 17 of our saddles' energies from the gas were set against experiments, mostly for small molecules on silicon and metals, r²SCAN+rVV10 was off by 0.38 eV on average (70% of their mean size), and too low in 16. On the same structures the error was 0.30 eV (55%) in rev-vdW-DF2, 0.28 eV (51%) in RPBE. RPBE has no dispersion term, so can put a state that dispersion binds, as it does a large adsorbed molecule, far too high. The methods' agreement is therefore also counted without it."}, {"for": ["Si, at the two atoms of one dimer (Si–SnH₃ and Si–H)"], "about": "Plane-wave PAW DFT on slabs in the DFT code, with no zero-point terms. A learned potential proposed the structures, r²SCAN+rVV10 converged them, and any other method is a single point on those. This sort of step hasn't been checked against measurements. Where 17 of our saddles' energies from the gas were set against experiments, mostly for small molecules on silicon and metals, r²SCAN+rVV10 was off by 0.38 eV on average (70% of their mean size), and too low in 16. On the same structures the error was 0.30 eV (55%) in rev-vdW-DF2, 0.28 eV (51%) in RPBE. RPBE has no dispersion term, so can put a state that dispersion binds, as it does a large adsorbed molecule, far too high. The methods' agreement is therefore also counted without it. A value “on a cluster” is a hybrid's on the slab, corrected to the named method on a cluster that is cut from it, and so isn't independent of that hybrid's."}], "members": [{"member": "Ge, at the two atoms of one dimer (Ge–SnH₃ and Ge–H)", "note": "Its own record lists a doubt.", "r²SCAN+rVV10": 1.37, "HSE06-D3(BJ)": 1.45, "rev-vdW-DF2": 1.21, "RPBE": 1.26, "ωB97M-V": 1.59}, {"member": "Si, at the two atoms of one dimer (Si–SnH₃ and Si–H)", "note": "Its own record lists a doubt.", "r²SCAN+rVV10": 1.33, "CCSD(T) on a cluster": 1.49, "HSE06-D3(BJ)": 1.42, "rev-vdW-DF2": 1.16, "RPBE": 1.22, "ωB97M-V": 1.56}], "agreement": {"margin": 0.03, "all methods but RPBE and CCSD(T) on a cluster": {"on_each_member's_sign": {"agree": 2, "disagree": 0}, "on_each_pair's_order": {"agree": 0, "disagree": 0, "too_close_to_tell": 1}}, "all methods": {"on_each_member's_sign": {"agree": 2, "disagree": 0}, "on_each_pair's_order": {"agree": 0, "disagree": 0, "too_close_to_tell": 1}}, "HSE06-D3(BJ) against r²SCAN+rVV10": {"on_each_member's_sign": {"agree": 2, "disagree": 0}, "on_each_pair's_order": {"agree": 0, "disagree": 0, "too_close_to_tell": 1}, "mean_difference": 0.085, "mean_absolute_difference_as_percent_of_the_mean_size": 6.3, "mean_absolute_difference_in_changes_between_members_as_percent_of_their_mean_size": 25.0}, "rev-vdW-DF2 against r²SCAN+rVV10": {"on_each_member's_sign": {"agree": 2, "disagree": 0}, "on_each_pair's_order": {"agree": 1, "disagree": 0}, "mean_difference": -0.165, "mean_absolute_difference_as_percent_of_the_mean_size": 12.2, "mean_absolute_difference_in_changes_between_members_as_percent_of_their_mean_size": 25.0}, "ωB97M-V against r²SCAN+rVV10": {"on_each_member's_sign": {"agree": 2, "disagree": 0}, "on_each_pair's_order": {"agree": 0, "disagree": 0, "too_close_to_tell": 1}, "mean_difference": 0.225, "mean_absolute_difference_as_percent_of_the_mean_size": 16.7, "mean_absolute_difference_in_changes_between_members_as_percent_of_their_mean_size": 25.0}, "RPBE against r²SCAN+rVV10": {"on_each_member's_sign": {"agree": 2, "disagree": 0}, "on_each_pair's_order": {"agree": 1, "disagree": 0}, "mean_difference": -0.11, "mean_absolute_difference_as_percent_of_the_mean_size": 8.1, "mean_absolute_difference_in_changes_between_members_as_percent_of_their_mean_size": 0.0}}}, {"quantity": "the largest rise on the whole way from the reactants to the products, any desorption included, in eV", "methods_and_checks": [{"for": ["Ge, at the two atoms of one dimer (Ge–SnH₃ and Ge–H)"], "about": "Plane-wave PAW DFT on slabs in the DFT code, with no zero-point terms. A learned potential proposed the structures, r²SCAN+rVV10 converged them, and any other method is a single point on those. This sort of step hasn't been checked against measurements. Where 17 of our saddles' energies from the gas were set against experiments, mostly for small molecules on silicon and metals, r²SCAN+rVV10 was off by 0.38 eV on average (70% of their mean size), and too low in 16. On the same structures the error was 0.30 eV (55%) in rev-vdW-DF2, 0.28 eV (51%) in RPBE. RPBE has no dispersion term, so can put a state that dispersion binds, as it does a large adsorbed molecule, far too high. The methods' agreement is therefore also counted without it."}, {"for": ["Si, at the two atoms of one dimer (Si–SnH₃ and Si–H)"], "about": "Plane-wave PAW DFT on slabs in the DFT code, with no zero-point terms. A learned potential proposed the structures, r²SCAN+rVV10 converged them, and any other method is a single point on those. This sort of step hasn't been checked against measurements. Where 17 of our saddles' energies from the gas were set against experiments, mostly for small molecules on silicon and metals, r²SCAN+rVV10 was off by 0.38 eV on average (70% of their mean size), and too low in 16. On the same structures the error was 0.30 eV (55%) in rev-vdW-DF2, 0.28 eV (51%) in RPBE. RPBE has no dispersion term, so can put a state that dispersion binds, as it does a large adsorbed molecule, far too high. The methods' agreement is therefore also counted without it. A value “on a cluster” is a hybrid's on the slab, corrected to the named method on a cluster that is cut from it, and so isn't independent of that hybrid's."}], "members": [{"member": "Ge, at the two atoms of one dimer (Ge–SnH₃ and Ge–H)", "note": "Its own record lists a doubt.", "r²SCAN+rVV10": 1.37, "HSE06-D3(BJ)": 1.45, "rev-vdW-DF2": 1.21, "RPBE": 1.26, "ωB97M-V": 1.59}, {"member": "Si, at the two atoms of one dimer (Si–SnH₃ and Si–H)", "note": "Its own record lists a doubt.", "r²SCAN+rVV10": 1.33, "CCSD(T) on a cluster": 1.49, "HSE06-D3(BJ)": 1.42, "rev-vdW-DF2": 1.16, "RPBE": 1.22, "ωB97M-V": 1.56}], "agreement": {"margin": 0.03, "all methods but RPBE and CCSD(T) on a cluster": {"on_each_member's_sign": {"agree": 2, "disagree": 0}, "on_each_pair's_order": {"agree": 0, "disagree": 0, "too_close_to_tell": 1}}, "all methods": {"on_each_member's_sign": {"agree": 2, "disagree": 0}, "on_each_pair's_order": {"agree": 0, "disagree": 0, "too_close_to_tell": 1}}, "HSE06-D3(BJ) against r²SCAN+rVV10": {"on_each_member's_sign": {"agree": 2, "disagree": 0}, "on_each_pair's_order": {"agree": 0, "disagree": 0, "too_close_to_tell": 1}, "mean_difference": 0.085, "mean_absolute_difference_as_percent_of_the_mean_size": 6.3, "mean_absolute_difference_in_changes_between_members_as_percent_of_their_mean_size": 25.0}, "rev-vdW-DF2 against r²SCAN+rVV10": {"on_each_member's_sign": {"agree": 2, "disagree": 0}, "on_each_pair's_order": {"agree": 1, "disagree": 0}, "mean_difference": -0.165, "mean_absolute_difference_as_percent_of_the_mean_size": 12.2, "mean_absolute_difference_in_changes_between_members_as_percent_of_their_mean_size": 25.0}, "ωB97M-V against r²SCAN+rVV10": {"on_each_member's_sign": {"agree": 2, "disagree": 0}, "on_each_pair's_order": {"agree": 0, "disagree": 0, "too_close_to_tell": 1}, "mean_difference": 0.225, "mean_absolute_difference_as_percent_of_the_mean_size": 16.7, "mean_absolute_difference_in_changes_between_members_as_percent_of_their_mean_size": 25.0}, "RPBE against r²SCAN+rVV10": {"on_each_member's_sign": {"agree": 2, "disagree": 0}, "on_each_pair's_order": {"agree": 1, "disagree": 0}, "mean_difference": -0.11, "mean_absolute_difference_as_percent_of_the_mean_size": 8.1, "mean_absolute_difference_in_changes_between_members_as_percent_of_their_mean_size": 0.0}}}, {"quantity": "the reaction energy, in eV", "methods_and_checks": [{"for": ["Ge, at the two atoms of one dimer (Ge–SnH₃ and Ge–H)"], "about": "Plane-wave PAW DFT on slabs in the DFT code, with no zero-point terms. A learned potential proposed the structures, r²SCAN+rVV10 converged them, and any other method is a single point on those. This sort of step hasn't been checked against measurements. Where 17 of our saddles' energies from the gas were set against experiments, mostly for small molecules on silicon and metals, r²SCAN+rVV10 was off by 0.38 eV on average (70% of their mean size), and too low in 16. On the same structures the error was 0.30 eV (55%) in rev-vdW-DF2, 0.28 eV (51%) in RPBE. RPBE has no dispersion term, so can put a state that dispersion binds, as it does a large adsorbed molecule, far too high. The methods' agreement is therefore also counted without it."}, {"for": ["Si, at the two atoms of one dimer (Si–SnH₃ and Si–H)"], "about": "Plane-wave PAW DFT on slabs in the DFT code, with no zero-point terms. A learned potential proposed the structures, r²SCAN+rVV10 converged them, and any other method is a single point on those. This sort of step hasn't been checked against measurements. Where 17 of our saddles' energies from the gas were set against experiments, mostly for small molecules on silicon and metals, r²SCAN+rVV10 was off by 0.38 eV on average (70% of their mean size), and too low in 16. On the same structures the error was 0.30 eV (55%) in rev-vdW-DF2, 0.28 eV (51%) in RPBE. RPBE has no dispersion term, so can put a state that dispersion binds, as it does a large adsorbed molecule, far too high. The methods' agreement is therefore also counted without it. A value “on a cluster” is a hybrid's on the slab, corrected to the named method on a cluster that is cut from it, and so isn't independent of that hybrid's."}], "members": [{"member": "Ge, at the two atoms of one dimer (Ge–SnH₃ and Ge–H)", "note": "Its own record lists a doubt.", "r²SCAN+rVV10": 0.55, "HSE06-D3(BJ)": 0.61, "rev-vdW-DF2": 0.32, "RPBE": 0.31, "ωB97M-V": 0.68}, {"member": "Si, at the two atoms of one dimer (Si–SnH₃ and Si–H)", "note": "Its own record lists a doubt.", "r²SCAN+rVV10": 0.65, "CCSD(T) on a cluster": 0.63, "HSE06-D3(BJ)": 0.7, "rev-vdW-DF2": 0.45, "RPBE": 0.42, "ωB97M-V": 0.74}], "agreement": {"margin": 0.03, "all methods but RPBE and CCSD(T) on a cluster": {"on_each_member's_sign": {"agree": 2, "disagree": 0}, "on_each_pair's_order": {"agree": 1, "disagree": 0}}, "all methods": {"on_each_member's_sign": {"agree": 2, "disagree": 0}, "on_each_pair's_order": {"agree": 1, "disagree": 0}}, "HSE06-D3(BJ) against r²SCAN+rVV10": {"on_each_member's_sign": {"agree": 2, "disagree": 0}, "on_each_pair's_order": {"agree": 1, "disagree": 0}, "mean_difference": 0.055, "mean_absolute_difference_as_percent_of_the_mean_size": 9.2, "mean_absolute_difference_in_changes_between_members_as_percent_of_their_mean_size": 10.0}, "rev-vdW-DF2 against r²SCAN+rVV10": {"on_each_member's_sign": {"agree": 2, "disagree": 0}, "on_each_pair's_order": {"agree": 1, "disagree": 0}, "mean_difference": -0.215, "mean_absolute_difference_as_percent_of_the_mean_size": 35.8, "mean_absolute_difference_in_changes_between_members_as_percent_of_their_mean_size": 30.0}, "ωB97M-V against r²SCAN+rVV10": {"on_each_member's_sign": {"agree": 2, "disagree": 0}, "on_each_pair's_order": {"agree": 1, "disagree": 0}, "mean_difference": 0.11, "mean_absolute_difference_as_percent_of_the_mean_size": 18.3, "mean_absolute_difference_in_changes_between_members_as_percent_of_their_mean_size": 40.0}, "RPBE against r²SCAN+rVV10": {"on_each_member's_sign": {"agree": 2, "disagree": 0}, "on_each_pair's_order": {"agree": 1, "disagree": 0}, "mean_difference": -0.235, "mean_absolute_difference_as_percent_of_the_mean_size": 39.2, "mean_absolute_difference_in_changes_between_members_as_percent_of_their_mean_size": 10.0}}}]}